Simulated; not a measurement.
{"material": "amorphous SiO₂/largely crystalline HfO₂ with an oxide layer of Ge", "family": "dipole layers between amorphous silica and largely crystalline hafnia", "design": {"dopant": "Ge", "codopant": null, "share": 50}, "added_cations_1e14_per_cm2": {"Ge": 7.26}, "method": "Learned potentials made this structure. NEP89 quenched the two films, and PET-MAD relaxed them, and then, with every mass set to 25 u, melted the middle of the stack at 5000 K, held it at 3200 K for 4.5 ps, cooled it to 1400 K in 9 ps and then to 100 K, and relaxed it. r²SCAN at 500 eV (PAW, Γ point, dipole correction) then relaxed it for up to 12 steps, towards 0.12 eV/Å. Atoms tagged 0 stayed where the potentials put them, and those tagged 2 moved as one body. The undoped stacks' and crystalline oxides' values were calculated beforehand in the DFT code, with the same PAW files. A threshold shift is the vacuum step of a blank, which is the same stack with a layer of HfO₂, less this stack's.", "check_against_measurements": "This method missed its check: for six elements, differences between mean shifts were 0.32 V off, where 0.25 was allowed and predicting no change gives 0.44. That supports a large change's direction, and not its size. The other quantities are unchecked. No measured shift was compared for Ge.", "limits": "There is no silicon channel, gate metal or fixed charge, and the layer was put at the interface by hand. The potentials have no explicit long-range electrostatics. PET-MAD's energies favour large dipoles more than r²SCAN's do, so it probably exaggerates differences between layers. The slab's free faces can set its gap. The melt's height is fixed by an assumed volume for each oxide, which the added thickness mostly repeats.", "note": "This is one small glass. Its step scatters from glass to glass by 0.6 to 1.2 V, depending on the layer, so only the mean of many is a prediction. A state's shares are as the DFT code divides it among the atoms, and another division would give other shares.", "zero_of_the_shifts": "The blank only adds HfO₂ to HfO₂, which should shift nothing, yet its vacuum step lies 0.26 ± 0.05 V from that of the stack with no layer, for an unknown cause. So the zero of these shifts is unsure by about that much, and those from the blank were mostly more negative than the measured ones.", "threshold_shift_of_all_cells_V": {"mean": 0.011, "standard_error": 0.078, "cells": 122, "mean_from_the_stack_with_no_layer": 0.277}, "r2SCAN": {"vacuum_step_hafnia_less_silica_eV": -0.468, "slab_gap_eV": 3.372, "highest_filled_state_shares": {"O": 0.95, "Si": 0.0, "Hf": 0.05, "Ge": 0.0}, "lowest_empty_state_shares": {"O": 0.57, "Si": 0.02, "Hf": 0.12, "Ge": 0.29}, "threshold_shift_V": -1.082, "largest_force_left_eV_per_angstrom": 0.065, "dopants": {"Ge": {"effective_coordination_number": 4.01, "oxygen_bond_angstrom": 1.765, "share_of_its_oxygens_on_Si": 0.3, "share_of_its_oxygens_on_Hf": 0.56}}, "Si_O_Si_bridges": 43, "oxygens_on_one_Si": 10, "O_O_bonds": 0}, "structure_from_the_learned_potentials": {"cell_angstrom": [10.5, 10.5, 29.0], "elements": "O O Si O O O O O O O Si O O O Si Si O O Si Si O O Si Si O O Si O Si Si O Si Si Si Si Si O Si Si O Si O Si O O O O O Si O O O O O O Si O O O O O O O Si O O Si O O O O O Hf O O Hf O O O O O Hf Hf Hf O Hf O O O O Hf O O O Hf O O Hf Hf O O O O O O O Hf O O O Hf Hf Hf O O O O O O O O Hf O O O Hf Hf Hf O Hf O Hf O O Hf O O O O Hf Hf Hf O O O O Ge O Ge Ge O O O O O Ge O O O O O O Ge Ge O O Ge Ge", "tags": "010111010010110100001001011111000111000000000101000011110111110111111000211212212211112222212211112211211212211121122121221121121222211211221221111111111111111111111111", "positions_angstrom": [[8.918, 8.432, 8.267], [3.558, 10.364, 12.206], [9.775, 1.052, 7.033], [7.92, 10.185, 10.027], [9.746, 9.536, 12.896], [5.641, 0.634, 10.915], [4.837, 8.443, 7.865], [10.363, 7.002, 12.984], [6.283, 1.078, 8.481], [0.777, 1.049, 6.446], [6.764, 7.625, 11.738], [5.702, 6.305, 5.437], [10.063, 8.699, 10.457], [4.427, 6.53, 9.769], [7.134, 6.383, 6.309], [0.259, 9.552, 11.631], [3.78, 4.45, 5.182], [2.109, 9.531, 5.321], [1.842, 8.138, 6.162], [5.511, 2.351, 7.835], [7.747, 7.904, 13.0], [2.535, 3.349, 7.135], [4.111, 5.93, 5.832], [8.769, 3.427, 10.336], [6.579, 3.515, 7.612], [1.58, 8.726, 12.037], [0.422, 1.527, 9.84], [4.105, 4.653, 11.593], [9.262, 8.117, 13.558], [8.616, 8.753, 9.775], [4.159, 5.885, 7.456], [8.142, 3.76, 7.334], [2.794, 3.078, 8.705], [1.357, 0.069, 15.765], [3.291, 5.531, 10.488], [1.444, 7.188, 12.53], [8.94, 2.442, 6.734], [2.239, 0.499, 6.019], [9.228, 8.556, 6.676], [8.087, 7.658, 5.907], [5.133, 6.892, 8.3], [8.111, 5.044, 6.309], [3.501, 2.99, 5.871], [4.367, 2.756, 8.904], [4.866, 2.257, 6.361], [0.6, 0.509, 11.069], [2.849, 6.98, 5.514], [6.201, 3.754, 12.953], [3.508, 9.333, 8.194], [3.264, 0.193, 7.3], [6.653, 6.576, 7.851], [2.259, 8.384, 7.731], [7.627, 7.635, 10.374], [2.102, 6.307, 11.321], [1.336, 3.746, 18.077], [4.597, 9.912, 11.07], [0.204, 7.961, 6.219], [2.546, 4.481, 9.506], [7.639, 2.268, 10.448], [6.25, 6.121, 11.917], [5.496, 8.625, 11.52], [1.369, 9.036, 16.265], [8.663, 4.085, 8.845], [6.899, 0.918, 9.97], [3.665, 9.69, 9.754], [10.267, 2.855, 10.455], [5.278, 5.054, 12.614], [1.871, 1.893, 9.256], [8.224, 5.018, 14.6], [9.102, 10.183, 6.424], [2.8, 1.732, 5.088], [9.939, 0.973, 8.653], [10.324, 8.009, 23.485], [7.455, 8.088, 17.473], [1.456, 5.388, 20.278], [6.824, 2.761, 23.487], [1.513, 8.222, 19.013], [1.577, 4.054, 23.859], [3.324, 1.286, 22.098], [5.001, 4.923, 20.335], [10.322, 9.26, 21.901], [3.324, 2.76, 23.485], [5.211, 1.067, 18.753], [10.226, 9.169, 19.746], [1.286, 1.212, 16.91], [6.678, 1.471, 15.24], [8.574, 1.615, 23.912], [3.324, 6.536, 22.1], [6.825, 6.536, 22.099], [8.573, 9.304, 23.859], [8.574, 5.423, 22.387], [9.444, 9.879, 17.761], [10.325, 6.538, 22.096], [1.573, 1.613, 23.91], [1.818, 1.58, 18.79], [0.308, 3.402, 15.257], [3.156, 6.03, 18.333], [0.036, 3.982, 19.848], [3.324, 8.01, 23.486], [5.074, 1.614, 23.911], [10.089, 2.134, 19.086], [6.101, 3.534, 15.634], [10.324, 1.287, 22.099], [3.141, 3.791, 15.905], [4.673, 8.72, 14.181], [5.075, 6.864, 23.911], [5.059, 6.591, 17.737], [6.823, 9.259, 21.903], [10.323, 4.011, 21.905], [4.883, 0.002, 20.363], [7.035, 8.46, 19.41], [8.424, 1.182, 18.552], [6.826, 8.008, 23.486], [4.785, 8.269, 18.939], [7.442, 10.212, 15.557], [5.07, 4.054, 23.86], [8.571, 4.056, 23.861], [5.249, 4.518, 17.879], [6.824, 1.286, 22.099], [1.775, 2.868, 20.31], [8.576, 6.863, 23.912], [5.074, 0.173, 22.386], [1.473, 0.023, 20.19], [3.326, 0.147, 18.385], [3.324, 4.01, 21.901], [3.166, 4.396, 19.696], [6.887, 4.505, 19.453], [1.573, 0.174, 22.384], [3.719, 2.671, 18.546], [5.074, 5.424, 22.387], [5.073, 9.304, 23.86], [8.573, 0.175, 22.386], [6.824, 4.009, 21.903], [6.145, 6.309, 16.074], [3.253, 9.238, 19.781], [1.572, 9.304, 23.857], [8.748, 0.035, 20.223], [8.856, 7.845, 19.892], [3.324, 9.258, 21.902], [10.324, 2.76, 23.487], [1.899, 7.328, 17.19], [1.573, 5.424, 22.387], [1.573, 6.863, 23.911], [6.807, 2.397, 19.13], [8.378, 2.335, 14.038], [5.187, 1.583, 16.715], [7.194, 4.94, 16.074], [3.696, 7.318, 16.234], [9.741, 2.031, 15.31], [1.45, 4.144, 16.384], [5.32, 0.934, 14.001], [8.634, 4.323, 11.708], [9.249, 8.149, 15.19], [8.529, 1.908, 16.579], [2.286, 7.016, 13.901], [3.915, 7.192, 14.491], [10.485, 0.509, 14.923], [4.667, 5.729, 13.953], [8.716, 4.855, 20.205], [6.767, 10.37, 18.436], [2.652, 0.328, 14.82], [6.558, 6.51, 19.154], [4.598, 3.304, 16.769], [8.418, 9.076, 16.448], [7.94, 4.586, 17.595], [0.994, 5.825, 16.355], [4.004, 10.323, 13.875], [7.922, 3.938, 13.257]]}, "structure_after_r2SCAN": {"cell_angstrom": [10.5, 10.5, 29.0], "elements": "O O Si O O O O O O O Si O O O Si Si O O Si Si O O Si Si O O Si O Si Si O Si Si Si Si Si O Si Si O Si O Si O O O O O Si O O O O O O Si O O O O O O O Si O O Si O O O O O Hf O O Hf O O O O O Hf Hf Hf O Hf O O O O Hf O O O Hf O O Hf Hf O O O O O O O Hf O O O Hf Hf Hf O O O O O O O O Hf O O O Hf Hf Hf O Hf O Hf O O Hf O O O O Hf Hf Hf O O O O Ge O Ge Ge O O O O O Ge O O O O O O Ge Ge O O Ge Ge", "tags": "010111010010110100001001011111000111000000000101000011110111110111111000211212212211112222212211112211211212211121122121221121121222211211221221111111111111111111111111", "positions_angstrom": [[8.918, 8.432, 8.267], [3.591, 10.328, 12.228], [9.775, 1.052, 7.033], [7.916, 10.173, 10.026], [9.758, 9.535, 12.898], [5.639, 0.637, 10.909], [4.837, 8.443, 7.865], [10.4, 7.009, 12.997], [6.283, 1.078, 8.481], [0.777, 1.049, 6.446], [6.789, 7.618, 11.746], [5.702, 6.305, 5.437], [10.068, 8.696, 10.458], [4.431, 6.529, 9.765], [7.134, 6.383, 6.309], [0.267, 9.548, 11.632], [3.78, 4.45, 5.182], [2.109, 9.531, 5.321], [1.842, 8.138, 6.162], [5.511, 2.351, 7.835], [7.774, 7.905, 13.001], [2.535, 3.349, 7.135], [4.111, 5.93, 5.832], [8.771, 3.426, 10.335], [6.579, 3.515, 7.612], [1.592, 8.729, 12.025], [0.422, 1.527, 9.84], [4.147, 4.632, 11.566], [9.289, 8.114, 13.568], [8.622, 8.743, 9.78], [4.159, 5.885, 7.456], [8.142, 3.76, 7.334], [2.794, 3.078, 8.705], [1.409, 0.041, 15.767], [3.308, 5.522, 10.494], [1.481, 7.199, 12.546], [8.94, 2.442, 6.734], [2.239, 0.499, 6.019], [9.228, 8.556, 6.676], [8.087, 7.658, 5.907], [5.133, 6.892, 8.3], [8.111, 5.044, 6.309], [3.501, 2.99, 5.871], [4.367, 2.756, 8.904], [4.866, 2.257, 6.361], [0.598, 0.505, 11.062], [2.849, 6.98, 5.514], [6.233, 3.738, 12.939], [3.508, 9.333, 8.194], [3.264, 0.193, 7.3], [6.653, 6.576, 7.851], [2.259, 8.384, 7.731], [7.651, 7.612, 10.379], [2.14, 6.305, 11.343], [1.381, 3.71, 18.073], [4.612, 9.902, 11.07], [0.204, 7.961, 6.219], [2.548, 4.482, 9.508], [7.654, 2.254, 10.446], [6.265, 6.121, 11.93], [5.529, 8.621, 11.498], [1.403, 9.006, 16.264], [8.663, 4.085, 8.845], [6.902, 0.911, 9.971], [3.669, 9.687, 9.755], [10.27, 2.856, 10.454], [5.302, 5.034, 12.61], [1.871, 1.892, 9.252], [8.242, 5.027, 14.584], [9.102, 10.183, 6.424], [2.8, 1.732, 5.088], [9.939, 0.973, 8.653], [10.382, 7.96, 23.497], [7.495, 8.07, 17.489], [1.509, 5.343, 20.286], [6.882, 2.712, 23.5], [1.566, 8.199, 19.013], [1.635, 4.005, 23.872], [3.382, 1.237, 22.11], [5.061, 4.884, 20.336], [10.38, 9.212, 21.914], [3.382, 2.711, 23.498], [5.274, 1.035, 18.759], [10.285, 9.134, 19.767], [1.339, 1.188, 16.908], [6.737, 1.459, 15.233], [8.632, 1.566, 23.924], [3.382, 6.488, 22.112], [6.883, 6.487, 22.112], [8.63, 9.255, 23.872], [8.632, 5.375, 22.399], [9.5, 9.855, 17.764], [10.383, 6.489, 22.108], [1.631, 1.564, 23.922], [1.874, 1.544, 18.793], [0.371, 3.378, 15.248], [3.204, 6.012, 18.335], [0.089, 3.937, 19.866], [3.382, 7.961, 23.499], [5.132, 1.565, 23.923], [10.15, 2.09, 19.102], [6.15, 3.519, 15.636], [10.381, 1.238, 22.111], [3.197, 3.749, 15.907], [4.75, 8.685, 14.178], [5.132, 6.815, 23.924], [5.109, 6.574, 17.753], [6.881, 9.21, 21.915], [10.381, 3.962, 21.917], [4.932, -0.022, 20.372], [7.093, 8.432, 19.432], [8.484, 1.155, 18.559], [6.883, 7.96, 23.499], [4.828, 8.253, 18.94], [7.5, 10.211, 15.581], [5.128, 4.006, 23.872], [8.628, 4.007, 23.874], [5.3, 4.502, 17.876], [6.882, 1.238, 22.112], [1.844, 2.83, 20.307], [8.634, 6.814, 23.924], [5.132, 0.124, 22.399], [1.533, -0.013, 20.205], [3.386, 0.12, 18.394], [3.382, 3.961, 21.914], [3.222, 4.368, 19.703], [6.948, 4.481, 19.444], [1.631, 0.125, 22.396], [3.78, 2.651, 18.534], [5.132, 5.375, 22.4], [5.131, 9.255, 23.872], [8.63, 0.126, 22.399], [6.882, 3.96, 21.916], [6.168, 6.297, 16.063], [3.305, 9.212, 19.794], [1.63, 9.256, 23.87], [8.802, -0.0, 20.228], [8.921, 7.811, 19.884], [3.382, 9.21, 21.915], [10.382, 2.711, 23.5], [1.945, 7.3, 17.193], [1.631, 5.375, 22.4], [1.631, 6.815, 23.924], [6.868, 2.372, 19.12], [8.437, 2.335, 14.028], [5.26, 1.556, 16.716], [7.23, 4.936, 16.071], [3.741, 7.308, 16.243], [9.801, 2.013, 15.306], [1.51, 4.108, 16.381], [5.381, 0.897, 14.004], [8.634, 4.328, 11.699], [9.278, 8.143, 15.194], [8.597, 1.898, 16.581], [2.339, 7.061, 13.906], [3.971, 7.172, 14.506], [10.554, 0.496, 14.905], [4.668, 5.692, 13.944], [8.773, 4.814, 20.21], [6.821, 10.344, 18.449], [2.726, 0.284, 14.844], [6.606, 6.49, 19.171], [4.652, 3.271, 16.781], [8.46, 9.06, 16.468], [7.988, 4.58, 17.586], [1.071, 5.795, 16.336], [4.067, 10.285, 13.888], [7.95, 3.932, 13.259]]}, "run_times": ["melt and quench of 2 cells with the learned potential PET-MAD, 64 runs (168 atoms): 2,081 to 5,471 s each on 4 vCPUs (AMD EPYC, Intel Xeon).", "r²SCAN relaxation, 127 runs (168 atoms): 105 to 749 s each on 16 vCPUs (AMD EPYC, Intel Xeon).", "HSE06 single point, 4 runs (168 atoms): 431 to 1,491 s each on 16 vCPUs (AMD EPYC, Intel Xeon)."]}